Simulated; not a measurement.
{"formula": "CaGeO3", "space_group": "P-1", "property": "refractive index and optical absorption", "method": {"name": "r²SCAN by independent particles, moved to HSE06's gap, without excitons, local fields, phonons or spin–orbit coupling", "program": "dft", "known_error": "In our tests on 54 crystals with direct gaps over 1.2 eV, it missed the refractive index measured below the gap by 3% on average, while Abbe numbers were about a quarter too high, and absorption near the edge was often only half the measured."}, "notes": ["The remaining notes are on the crystal's structure and ground state.", "A real form can lie above another if it is made at high pressure or temperature. DFT can also misrank two forms, as r²SCAN puts rutile above anatase, and hcp Co above bcc.", "The gap in r²SCAN is typically 20 to 30% too narrow, by our tests."], "structure": {"cell": {"a": 7.301, "b": 7.543, "c": 8.135, "alpha": 103.48, "beta": 94.7, "gamma": 90.12}, "sites": [["Ca", "2i", 0.0305, 0.2536, 0.0123], ["Ca", "2i", 0.2586, 0.9269, 0.7078], ["Ca", "2i", 0.2614, 0.4261, 0.7085], ["Ge", "2i", 0.222, 0.5558, 0.3223], ["Ge", "2i", 0.225, 0.1063, 0.3184], ["Ge", "2i", 0.4464, 0.7739, 0.0947], ["O", "2i", 0.0259, 0.5736, 0.192], ["O", "2i", 0.0278, 0.0238, 0.1884], ["O", "2i", 0.2252, 0.6373, 0.538], ["O", "2i", 0.2306, 0.1268, 0.5321], ["O", "2i", 0.2589, 0.3197, 0.2707], ["O", "2i", 0.289, 0.7257, 0.9195], ["O", "2i", 0.3167, 0.2291, 0.9039], ["O", "2i", 0.4185, 0.6295, 0.2387], ["O", "2i", 0.421, 0.9971, 0.2261]], "relaxed_in": "r²SCAN", "starting_structure": "a measured one from the Crystallography Open Database"}, "values": {"refractive_index_at_long_wavelengths": 1.69, "electronic_permittivity": 2.86, "refractive_index_at_589_nm": 1.71, "refractive_index_at_589_nm_by_polarisation": {"along b": 1.69, "at 33° from a": 1.7, "at 40° from c": 1.74}, "birefringence_at_long_wavelengths": 0.046, "birefringence_at_589_nm": 0.048, "abbe_number": 50, "onset_of_direct_absorption_at_1_per_μm_eV": 5.65, "onset_above_band_gap_eV": 0.23, "onset_of_direct_absorption_at_10_per_μm_eV": 6.43, "direct_absorption_at_589_nm_per_μm": 0, "efficiency_of_an_ideal_solar_cell_0.5_μm_thick_by_direct_absorption_percent": 0.0}, "ground_state": {"method": "r²SCAN", "program": "dft", "energy_above_hull_meV_per_atom": 12, "magnetic_order": "none"}, "notes_on_the_results": {"notes": ["Every transition is moved up by 1.14 eV, which makes the least direct gap 5.56 eV, as in HSE06. The band gap in HSE06 is 5.42 eV, and without phonons nothing is absorbed between the two.", "The transition across r²SCAN's least direct gap, at Γ, is weak: its Kane energy 2|p|²/m is 0.57 eV, as a mean over polarisations. The first transition at that point whose mean Kane energy is 1 eV or more lies 0.05 eV higher.", "Some polarisation reaches 1 per μm at 5.60 eV, and at 5.74 eV all of them do, a spread of 0.14 eV.", "Up to 13 eV, the mean ε₂, smoothed, has a peak of 3.4 at 12.0 eV.", "The onsets share the error of HSE06's gap. In our tests on crystals other than halides to which it gave 4 to 6 eV, HSE06 missed 14 measured band gaps by 0.4 eV on average, nearly always too narrow, and 28 edges of absorption by as much, either way.", "The remaining notes are on the crystal's structure and ground state.", "The crystal lies 12 meV per atom above another structure of this formula, one from the Materials Project in space group I4_1/a."]}, "run_times": {"this_property": ["HSE06 single point with band energies (30 atoms, 18 k-points, bands at 1 k-point): 2.8 min on 16 vCPUs (AMD EPYC).", "r²SCAN single point with independent-particle optics, 2 runs (30 atoms, 48 k-points): 41 s (1 k-point for the optics, 83 empty bands) and 18 min (122 empty bands) on 16 vCPUs (Intel Xeon).", "Together these used 5.8 vCPU-hours."]}}